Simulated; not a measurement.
{"formula": "CaFe4(PO4)4", "space_group": "P1", "property": "piezoelectric response", "method": {"name": "r²SCAN+U (U = 2.5 eV on Fe), from the Berry phases and stresses of strained cells, the Born charges and the vibrations at Γ, at 0 K, with those charges from Berry phases, and with the electronic permittivity in HSE06, in its magnetic order", "program": "dft", "known_error": "In our tests of r²SCAN on three crystals like wurtzite, d₃₃ was 2 to 20% from the measured one, and a soft crystal's coefficients, or those whose electrons' and atoms' parts largely cancel, can be much further off; none of those tests was on a magnet."}, "notes": ["Perturbation theory here doesn't take r²SCAN with spin, so the electronic permittivity, on which k² and g rest in part, is HSE06's. In our tests HSE06's electronic permittivity was 5% below the measured one in MnO, and 7 to 25% below PBEsol+U's in four oxides.", "The coefficients are the independent ones of one domain, in Voigt's notation, with x along a and y in the plane of a and b. e is for a held strain, and d for a free crystal. Both change sign in the inverted crystal.", "The remaining notes are on the crystal's structure and ground state.", "In our tests on oxides, the gap in r²SCAN with a U missed measured ones by 0.5 eV on average, and was about as often too wide as too narrow.", "r²SCAN+U can choose the wrong magnetic order, or give one to a crystal that really has none."], "caution": "Some of these results are doubtful; see the notes after them.", "structure": {"cell": {"a": 5.371, "b": 8.455, "c": 8.719, "alpha": 93.58, "beta": 93.69, "gamma": 102.97}, "sites": [["Ca", "1a", -0.0054, -0.0029, -0.0012], ["Fe", "1a", 0.2915, 0.6819, 0.0133], ["Fe", "1a", 0.3842, 0.2408, 0.4971], ["Fe", "1a", 0.7477, 0.7901, 0.5145], ["Fe", "1a", 0.7084, 0.3201, 0.0139], ["P", "1a", 0.1943, 0.3231, 0.1717], ["P", "1a", 0.2482, 0.852, 0.3388], ["P", "1a", 0.7403, 0.6687, 0.8386], ["P", "1a", 0.884, 0.1785, 0.6746], ["O", "1a", 0.0284, 0.7482, 0.8577], ["O", "1a", 0.1674, 0.2538, 0.6548], ["O", "1a", 0.1601, 0.4764, 0.0969], ["O", "1a", 0.1737, 0.8458, 0.1658], ["O", "1a", 0.3004, 0.0281, 0.4086], ["O", "1a", 0.325, 0.3682, 0.3361], ["O", "1a", 0.3512, 0.2256, 0.0761], ["O", "1a", 0.4889, 0.7829, 0.3579], ["O", "1a", 0.6107, 0.7915, 0.9272], ["O", "1a", 0.6435, 0.6485, 0.6661], ["O", "1a", 0.7182, 0.2749, 0.5876], ["O", "1a", 0.6636, 0.5065, 0.9074], ["O", "1a", 0.8209, 0.9992, 0.6102], ["O", "1a", 0.8423, 0.1802, 0.846], ["O", "1a", 0.922, 0.2115, 0.1684], ["O", "1a", 1.0317, 0.7477, 0.4204]], "relaxed_in": "r²SCAN+U (U = 2.5 eV on Fe)", "starting_structure": "a calculated one from the Alexandria database"}, "values": {"largest_longitudinal_e_C_per_m2": 0.56, "largest_longitudinal_d_pC_per_N": null, "largest_shear_d_pC_per_N": null, "size_of_hydrostatic_d_pC_per_N": null, "largest_longitudinal_g_mV_m_per_N": null, "largest_thickness_coupling_k2_percent": null, "largest_shear_thickness_coupling_k2_percent": null, "largest_clamped_film_e31f_C_per_m2": 0.97, "largest_harvesting_figure_GPa": null, "e_C_per_m2": {"e11": -0.29, "e12": -0.53, "e13": -0.26, "e14": 0.21, "e15": 0.04, "e16": 0.28, "e21": -0.02, "e22": -0.07, "e23": -0.04, "e24": -0.01, "e25": 0.02, "e26": -0.09, "e31": -0.06, "e32": -0.06, "e33": -0.1, "e34": 0.05, "e35": 0.02, "e36": -0.06}, "d_pC_per_N": null}, "ground_state": {"method": "r²SCAN+U", "program": "dft", "energy_above_hull_meV_per_atom": 74, "magnetic_order": "ferrimagnetic"}, "notes_on_the_results": {"notes": ["Elastic constants, with the atoms free and no field: C₁₁ = 40.4, C₁₂ = 6.5, C₁₃ = 5.2, C₂₂ = 39.0, C₂₃ = 1.1, C₃₃ = 45.6, C₄₄ = 15.8, C₅₅ = 19.1 and C₆₆ = 5.0 GPa, among others.", "The longitudinal e is largest in size along (x, y, z) = (0.79, −0.59, 0.14), at −0.56 C/m². Of that, +0.01 comes from the electrons with the atoms held, and −0.57 from the atoms' shifts, to which the vibration at 62 cm⁻¹ (58% O, 24% Fe and 10% P, by kinetic energy) gives −0.37.", "The coupling k² of a plate's longitudinal thickness vibration is too unsure to count as a result, since a strain or a vibration is so soft that a small error in its stiffness would change it by more than a quarter. A shear thickness vibration's k² is too unsure to count as a result, since a small error in the forces would change it by more than a quarter.", "In a film that its substrate holds in the plane, the transverse coefficient e₃₁,f, which is the charge on its faces for a stretch in the plane, is up to 0.97 C/m² in size, with the film's normal along (x, y, z) = (0.98, 0.19, −0.08). With that normal, e₃₁,f is −0.97 C/m² for a stretch along (x, y, z) = (−0.21, 0.86, −0.47), against −0.03 for one across that. Of the −0.97, +0.07 comes from the electrons with the atoms held, and −1.04 from the atoms' shifts, to which the vibration at 62 cm⁻¹ (58% O, 24% Fe and 10% P, by kinetic energy) gives −0.60. Its square over the permittivity is too unsure to count as a result, since a small error in the forces would change that by more than a quarter.", "The strain coefficients d are too unsure to count one by one, since together they would change by more than a quarter with C₁₁, C₂₂, … C₆₆ each 1 GPa stiffer and the vibrations stiffer by their likely error. Most of that change comes from the vibrations, the lowest of which is at 50 cm⁻¹. So stiffened, the largest longitudinal d would be 22.9 pC/N, a plate's largest voltage coefficient g would be 325 mV m/N and the largest shear coefficient would be 40.9 pC/N. The hydrostatic coefficient is too unsure to count as a result, since a small error in the forces would change it by more than a quarter.", "Those oversensitive figures came out as follows: the longitudinal k² 16.8%, the shear k² 27.6%, e₃₁,f²/ε 11.8 GPa, the largest longitudinal d 50.1 pC/N, a plate's largest g 546.5 mV m/N, the largest shear coefficient 92.6 pC/N and the hydrostatic coefficient 20.3 pC/N.", "For comparison, the crystal was relaxed again and calculated wholly in PBEsol, with a U of 3.5 eV on Fe. Its volume there is 2.6% larger. Its gap on the k-mesh is then 1.12 eV. That gives a largest longitudinal e of 0.74 C/m² and d of 43.5 pC/N, though a small error in the forces would change that d by more than a quarter. That relaxation, and any run in PBEsol with phonons or Berry phases, count in this record's times, but not in its values.", "The remaining notes are on the crystal's structure and ground state.", "The crystal's relaxation moved far from the starting structure.", "Its opposed Fe moments are equal, as in an antiferromagnet, and it counts as ferrimagnetic only because no symmetry relates their sites."]}, "run_times": {"this_property": ["r²SCAN+U finite-difference Γ-point phonons with their ground state (25 atoms, 72 k-points, spin-polarised): 85 min on 16 vCPUs (Intel Xeon).", "r²SCAN+U single point with Berry-phase polarisation, 164 runs (25 atoms, spin-polarised): from 46 s (96 k-points) to 9.5 min (175 k-points) on 16 vCPUs, summing to 7.5 h.", "HSE06 single point (25 atoms, 24 k-points, spin-polarised): 20 min on 16 vCPUs (Intel Xeon).", "HSE06 DFPT permittivity and Born charges with their ground state (25 atoms, 24 k-points, further k-points of its own for the field's response, spin-polarised): 20 min on 32 vCPUs (Intel Xeon).", "PBEsol+U single point, 3 runs (25 atoms, spin-polarised): from 25 s (32 k-points) to 1.8 min (112 k-points) on 16 vCPUs (Intel Xeon), summing to 2.8 min.", "PBEsol+U search for the lowest filling of the orbitals (25 atoms, 8 k-points, spin-polarised, light settings): 99 s on 4 vCPUs (Intel Xeon).", "PBEsol+U relaxation (25 atoms, 32 k-points, spin-polarised, 8 steps): 58 s on 16 vCPUs (Intel Xeon).", "PBEsol+U single point with band energies, 2 runs (25 atoms, 112 k-points, spin-polarised): 3.4 min (bands at 107 k-points) and 3.5 min (bands at 67 k-points) on 16 vCPUs.", "PBEsol+U DFPT Γ-point phonons, permittivity and Born charges with their ground state, with its SCF unconverged (25 atoms, 60 k-points, spin-polarised): 59 min on 16 vCPUs (Intel Xeon).", "PBEsol+U DFPT Γ-point phonons, permittivity and Born charges with their ground state (25 atoms, 60 k-points, 240-point k-mesh for the field's response in a reduced basis, spin-polarised): 1.7 h on 32 vCPUs (AMD EPYC).", "PBEsol+U single point with Berry-phase polarisation, 13 runs (25 atoms, 96 k-points, spin-polarised): 30 to 43 s each on 16 vCPUs (AMD EPYC), summing to 7.6 min.", "Together these used 235 vCPU-hours."]}}